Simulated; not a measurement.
{"formula": "ScTiCo4", "space_group": "F-43m", "property": "magnetic ground state among collinear orders", "method": {"name": "r²SCAN", "program": "dft", "known_error": "On metals of V to Ni other than oxides and halides in our tests, it told rightly whether a magnet has a net moment or is an antiferromagnet in 82 of 96, made strong magnets' net moments 14% too large on average, and gave moments to 13 of 22 that have no magnetic order. Its competing phases and elements may have used any of our builds. Put on one zero, their energies agreed within 0.13 meV per atom in nine of ten, but about one magnetic run in fifty ended in another state."}, "notes": ["The moments are spins alone, and a site's is that within a sphere whose radius is about 0.4 of its atom's shortest bond.", "Moments that are too large can reverse the polarisation's sign, as they do in iron.", "r²SCAN puts the magnetic metals Cr, Fe and Co too low in energy beside many of their compounds, so one that has been made can seem unstable, most of all where that element is among its competing phases.", "In our tests r²SCAN made most magnetic metals' net moments too large, a few by over half. A weak moment can be several times too large, and even a large one may not be real."], "caution": "Some of these results are doubtful; see the notes after them.", "structure": {"cell": {"a": 6.79}, "sites": [["Sc", "4a", 0, 0, 0], ["Ti", "4c", 0.25, 0.25, 0.25], ["Co", "16e", 0.625, 0.625, 0.625]], "relaxed_in": "r²SCAN", "starting_structure": "a calculated one from the Alexandria database"}, "values": {"magnetic_order": "ferrimagnetic", "kind_of_order_is_decided_in_this_method": true, "net_moment_μB_per_formula_unit": 3.93, "magnetisation_T": 0.58, "site_moments_μB": {"Sc": -0.36, "Ti": -0.89, "Co": 1.53}, "spin_polarisation_at_fermi_level_percent": -20, "list_of_orders": [{"order": "the ground state's order (spins opposed in none of the Co–Co pairs at 2.40 Å, all of the Co–Ti pairs at 2.82 Å and none of the Co–Co pairs at 4.16 Å)", "energy_meV_per_magnetic_atom": 0}, {"order": "spins opposed in 1/4 of the Co–Co pairs at 2.40 Å, 3/4 of the Co–Ti pairs at 2.82 Å and half of the Co–Co pairs at 4.16 Å (0.4 μB on Ti)", "energy_meV_per_magnetic_atom": 72}, {"order": "spins opposed in 1/3 of the Co–Co pairs at 2.40 Å and 2/3 at 4.16 Å (0.1 μB on Ti)", "energy_meV_per_magnetic_atom": 82}]}, "ground_state": {"method": "r²SCAN", "program": "dft", "energy_above_hull_meV_per_atom": 41}, "notes_on_the_results": {"notes": ["By their coarse meshes of k-points, the list's energies can be several meV off.", "The polarisation is averaged over about 0.1 eV, and is negative since it favours the minority spin.", "Spins are parallel out to 2.40 Å, and opposed in all of the Co–Ti pairs at 2.82 Å.", "This is the lowest state found from 12 collinear starts. The list's distances and energies, per Ti or Co atom, are from rougher runs with fewer k-points, on the structure relaxed from parallel spins. Some spins of a parallel start turned over by themselves, so there is no relaxed parallel state to compare with. The list leaves out further states, from +99 up."]}}